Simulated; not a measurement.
{"film": "amorphous Ga–Zn oxide (Ga:Zn = 1:2)", "defect": "one H in an oxygen vacancy", "method": "Plane-wave PAW DFT in VASP 6.6.1, with the potentials In_d, Ga_d_GW, Zn, O and H, at 450 eV, in a periodic amorphous cell of about 72 metal atoms, made self-consistent at the one k-point (¼, ¼, ¼). Each run begins with a rough one in PBEsol, which in a charged cell gives a BRMIX warning, as it starts from neutral atoms. Every run is a single point at a structure that r²SCAN relaxed in our DFT code, in a cell that a learned potential had quenched. A defect's structure is a minimum from a search about one site. It needn't be the lowest there, nor its charge the stable one. The cell has one defect for about 100 O, and a uniform background cancels any charge. Its O are matched to the perfect film's by the least movement, which also names any vacant site, and a distance from the defect is from the nearest of that site and its H. r²SCAN and LAK are meta-GGAs, and HSE06 is a screened hybrid. A quadrupole coupling, as NMR sees it, is C_Q = eQV_zz/h, where V_zz is the largest principal value in size of the electric field gradient at the nucleus, with the atoms at rest and no spin. η is that tensor's asymmetry, from 0 to 1, and near 1 the sign of C_Q means little. Q is 2.85783 for ²H, −25.58 for ¹⁷O, 772 for ¹¹⁵In, 107 for ⁷¹Ga and 122 for ⁶⁷Zn, in mb (Pyykkö, Mol. Phys. 116, 1328, 2018), the last good to 8%. The cores are frozen, so their polarisation is left out. The atoms described are any H, any hydroxyl's O, the nearest metal to any H on metal and, where electrons are trapped, the nearby metal or pair of metals whose spheres gain most s electrons in r²SCAN. Beside an H, those must also match the metals that hold the electrons in our DFT code. If that leaves no O or no metal, the most changed one is added, which is that within 4 Å whose 1s level the defect moves most, up or down. In, Ga and Zn count as bonded to O within 2.65, 2.35 and 2.5 Å, and to H within 2.45, 2.2 and 2.25, and H to O within 1.3.", "film's_making": "The film is modelled by 7 cubic, periodic and stoichiometric cells of 156 atoms, with no surface and no hydrogen of their own. A learned potential cooled each from a melt, at 30 K/ps from 1,900 to 700 K, at no pressure. Most compositions were cooled more slowly, but those like this one then tend to crystallise. 1 more of this film's cells was dropped for beginning to crystallise. r²SCAN relaxed the cells to zero pressure, though a cube keeps a shear stress of about 1 GPa, and aged them: it put a vacancy (neutral, and +2) or a proton at each O, or a hydride beside each metal atom, relaxed, undid that and relaxed again, and kept any form that was over 0.04 eV lower with no O–O or metal–metal bond. A wider search can still find lower ones. A sputtered or ALD film isn't made so, and its structure may differ.", "known_errors": "Against PySCF's r²SCAN with all electrons in 11 small molecules, the gradients at In, Ga and Zn were on average 10 to 12% too small with the usual potentials, and 2 to 4% with semicore ones, which free the next s and p shells. With either they were about 4% too small at O, and 3% too large at H. In four cells of amorphous InGaZnO₄, semicore potentials raised In's by 10%, Ga's by 9% and Zn's by 4%. No value here is corrected for that. In five defects' cells with the usual potentials, a cutoff of 600 eV or four k-points moved an element's in r²SCAN by under 1% on average. No larger cell was tried, and no second code has repeated a film.", "lab_check": "Against seven measured couplings of Zn, Ga and O in crystalline oxides and hydroxides, r²SCAN's median miss was 20%, which misses our bar of 15%, LAK's 20% and HSE06's 18%. r²SCAN's were 20 to 26% too small at three Ga, 43% at the one Zn, and up to 17% too large at three O. With semicore potentials, which we tried afterwards, its median miss was 18%. We found none at In or H, or in a film.", "series": "Quadrupole couplings: single H atoms in oxygen vacancies in amorphous Ga–Zn oxide (Ga:Zn = 1:2)", "cell": {"name": "cell 4, site 75", "atoms_with_no_defect": "Ga24 Zn48 O84", "side_Å": 12.56, "film's_density_g/cm³": 5.14}, "charge": "+1", "hydrogen_is": "H on metal", "metals_about_the_vacant_site_in_the_perfect_film": "Ga3", "atoms_within_4_Å_of_the_defect_or_described_below,_by_their_numbers_in_this_cell,_xyz_in_Å": "the vacant site: -0.83 -0.21 -0.19; H 155: 0.00 0.00 0.00; Ga 3: -0.13 1.17 -1.23; Ga 6: -0.71 -0.01 1.59; O 89: -2.41 0.00 0.87; Ga 10: -3.13 -1.16 -0.46; O 114: 0.67 2.58 -0.34; O 74: -1.75 1.91 -1.67; O 79: 0.46 0.32 -2.72; O 139: 0.05 1.41 2.44; O 142: -0.52 -1.62 2.34; Zn 56: 1.53 2.19 1.41; O 72: -3.36 -0.43 -2.14; O 130: -2.71 -2.87 -0.70; Zn 51: 0.57 -2.92 1.42; O 92: 3.00 0.88 1.19; O 87: 0.50 -3.28 -0.51; Zn 45: -1.10 -3.50 -1.54; Zn 40: 3.14 -0.95 1.64; Ga 18: -4.13 0.44 1.53; Zn 57: -0.55 -0.96 -3.89; Zn 35: -3.40 2.61 -0.58; Zn 58: -2.66 1.21 -3.32", "about_this_form": ["The film doesn't go back once this defect is undone, so its changes include a lasting rearrangement."], "nuclei": [{"nucleus": "²H of atom 155", "is": "an H on metal", "neighbours_(and_how_many_O_each_metal_has)": "Ga at 1.71 Å (3 O), Ga at 1.74 Å (3 O); nearest O at 2.56 and 2.68 Å", "C_Q_MHz": {"r²SCAN": 0.069, "LAK": 0.072, "HSE06": 0.072}, "η": {"r²SCAN": 0.25, "LAK": 0.24, "HSE06": 0.25}}, {"nucleus": "¹⁷O of atom 89", "is": "the most changed O within 4 Å", "neighbours_(and_how_many_O_each_metal_has)": "Ga at 1.85 Å (3 O), Ga at 1.90 Å (4 O), Ga at 1.90 Å (4 O)", "from_the_defect_Å": 1.91, "in_the_perfect_film": "Ga at 1.84 Å (4 O), Ga at 1.84 Å (4 O), Ga at 1.96 Å (5 O)", "moved_from_there_Å": 0.88, "in_the_perfect_film_in_r²SCAN": {"C_Q_MHz": 3.95, "η": 0.35}, "C_Q_MHz": {"r²SCAN": 5.56, "LAK": 5.2, "HSE06": 5.76}, "η": {"r²SCAN": 0.36, "LAK": 0.38, "HSE06": 0.35}}, {"nucleus": "⁷¹Ga of atom 3", "is": "the nearest metal to an H on metal", "neighbours": "O at 1.82, 1.83 and 1.85 Å; H at 1.71 Å; nearest metal Zn at 3.07 Å", "from_the_defect_Å": 1.71, "in_the_perfect_film": "O at 1.80, 1.84, 1.87 and 1.88 Å; nearest metal Zn at 3.14 Å", "moved_from_there_Å": 0.22, "in_the_perfect_film_in_r²SCAN": {"C_Q_MHz": 14.6, "η": 0.69}, "C_Q_MHz": {"r²SCAN": 22.9, "LAK": 22.8, "HSE06": 23.9}, "η": {"r²SCAN": 0.56, "LAK": 0.57, "HSE06": 0.58}}], "other_atoms_within_4_Å": {"columns": "the atom (and its neighbours), its distance from the defect in Å, C_Q in MHz in the perfect film in r²SCAN, the same here in r²SCAN, LAK and HSE06, and η here in r²SCAN", "rows": ["Ga 6 (3 O and 1 H, was 4 O) 1.74 21.3 31.5 31.4 33.0 0.35", "Ga 10 (4 O, was 5 O) 2.50 -13.0 -20.0 -20.0 -20.9 0.99", "O 114 (GaZn3) 2.68 -2.32 -2.56 -2.46 -2.65 0.08", "O 74 (Ga2Zn2) 2.74 -3.27 -3.36 -3.21 -3.50 0.38", "O 79 (Ga2Zn) 2.77 5.12 5.29 4.88 5.47 0.59", "O 139 (Ga2Zn) 2.82 6.28 6.17 5.73 6.39 0.53", "O 142 (GaZn2, was GaZn3) 2.89 4.39 5.76 5.34 5.97 0.29", "Zn 56 (4 O) 3.02 10.5 11.4 11.4 11.7 0.86", "O 72 (GaZn3) 3.20 -1.94 -2.40 -2.29 -2.51 0.85", "O 130 (GaZn2, was GaZn3) 3.29 3.20 5.60 5.26 5.77 0.35", "Zn 51 (4 O) 3.29 -25.0 -16.5 -16.7 -17.2 0.55", "O 92 (Zn4) 3.35 2.15 -1.90 1.76 -1.95 0.95", "O 87 (GaZn2) 3.36 4.87 4.95 4.61 5.05 0.28", "Zn 45 (4 O) 3.57 25.0 26.1 26.5 26.5 0.44", "Zn 40 (3 O) 3.67 48.4 48.6 49.2 49.5 0.51", "Ga 18 (4 O) 3.78 19.1 23.4 23.4 24.6 0.78", "Zn 57 (4 O) 3.78 15.4 -19.6 -19.8 -20.5 0.30", "Zn 35 (4 O) 3.83 31.8 27.7 28.1 28.2 0.81", "Zn 58 (5 O) 3.89 28.1 27.5 28.2 27.5 0.32"]}, "run_times": ["r²SCAN ground state, with core levels and field gradients, in VASP, 2 runs (156 atoms): 446 to 521 s each on 16 vCPUs (Intel Xeon).", "LAK ground state, with core levels and field gradients, in VASP (156 atoms): 715 s on 16 vCPUs (AMD EPYC).", "HSE06 ground state, with core levels and field gradients, in VASP (156 atoms): 2,623 s on 16 vCPUs (AMD EPYC)."]}